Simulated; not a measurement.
{"formula": "RhPt4Cu5", "space_group": "P-1", "property": "relaxed structure and formation energy", "method": {"name": "r²SCAN", "program": "dft", "known_error": "On alloys and other crystals with few anions or none in our tests, it missed measured formation enthalpies by 0.05 eV per atom and volumes by 1.5% on average. Its competing phases and elements may have used any of our builds. Put on one zero, their energies agreed within 0.13 meV per atom in nine of ten, but about one magnetic run in fifty ended in another state."}, "notes": ["A learned potential took the relaxation's first steps, and DFT finished it. No distortion of lower symmetry was looked for, except any that an order of spins or orbitals brings, so the crystal may be unstable against one.", "The values with spin–orbit coupling rest on a further run, with no atom moved. All the others leave it out.", "The hull is built from a list of measured and predicted phases of these elements, in the same method. Most of those were relaxed by a learned potential and then loosely by DFT, which in a few left the potential's cell as it was.", "In our tests the cohesive energies of 22 transition metals missed by 0.4 eV per atom on average, and a compound carries its elements' errors in proportion.", "The states at the Fermi level are averaged over about 0.1 eV.", "A label such as Pt1 counts that element's sites, in the structure's order.", "The formation energy is relative to fcc Rh, fcc Pt and fcc Cu.", "Our list of phases has no other structure of this formula, so none was compared."], "structure": {"cell": {"a": 4.619, "b": 5.297, "c": 5.995, "alpha": 77.24, "beta": 74.68, "gamma": 73.53}, "sites": [["Rh", "1a", 0, 0, 0], ["Pt", "2i", 0.1971, 0.3045, 0.6029], ["Pt", "2i", 0.3971, 0.1075, 0.1969], ["Cu", "1c", 0, 0.5, 0], ["Cu", "2i", 0.2005, 0.7977, 0.6024], ["Cu", "2i", 0.4016, 0.5983, 0.1994]], "relaxed_in": "r²SCAN", "before_relaxation": {"source": "a calculated one from the Alexandria database", "space_group": "P-1", "cell": {"a": 4.671, "b": 5.373, "c": 6.041, "alpha": 77.23, "beta": 74.81, "gamma": 73.42}, "sites": [["Rh", "1a", 0, 0, 0], ["Pt", "2i", 0.1969, 0.3038, 0.6027], ["Pt", "2i", 0.3968, 0.1064, 0.1976], ["Cu", "1c", 0, 0.5, 0], ["Cu", "2i", 0.2009, 0.7972, 0.6019], ["Cu", "2i", 0.4017, 0.5979, 0.199]]}}, "values": {"formation_energy_eV_per_atom": -0.118, "energy_above_hull_meV_per_atom": 42, "cohesive_energy_eV_per_atom": 4.88, "band_gap_eV": 0.0, "states_at_fermi_level_per_eV_per_atom": 0.62, "unenhanced_sommerfeld_coefficient_mJ_per_K2_per_mol_of_atoms": 1.46, "density_g_per_cm3": 14.89, "volume_Å3_per_atom": 13.4, "magnetic_order": "none", "formation_energy_with_spin_orbit_eV_per_atom": -0.109, "band_gap_with_spin_orbit_eV": 0.0, "states_at_fermi_level_with_spin_orbit_per_eV_per_atom": 0.65, "dimensions_of_bonding": 3, "is_polar": false, "nearest_neighbours_Å": {"Pt–Cu": 2.61, "Rh–Cu": 2.65}, "neighbours": {"Rh": "6 Cu (2 at 2.65, 2 at 2.66 and 2 at 2.68 Å) and 6 Pt (2 at 2.66 and 4 at 2.67 Å) [cuboctahedron]", "Pt1": "8 Cu at 2.62 to 2.69 Å, 3 Pt (1 at 2.65, 1 at 2.69 and 1 at 2.73 Å) and 1 Rh at 2.66 Å [cuboctahedron]", "Pt2": "7 Cu at 2.61 to 2.71 Å, 2 Rh at 2.67 Å and 3 Pt (1 at 2.68, 1 at 2.69 and 1 at 2.73 Å) [cuboctahedron]", "Cu1": "4 Pt at 2.64 Å, 2 Rh at 2.65 Å and 6 Cu (2 at 2.65, 2 at 2.66 and 2 at 2.67 Å) [cuboctahedron]", "Cu2": "7 Pt at 2.62 to 2.71 Å, 4 Cu at 2.65 to 2.71 Å and 1 Rh at 2.66 Å [cuboctahedron]", "Cu3": "6 Pt at 2.61 to 2.69 Å, 5 Cu at 2.65 to 2.68 Å and 1 Rh at 2.68 Å [cuboctahedron]"}, "lowest_mixture_of_other_formulas": [{"formula": "PtCu", "space_group": "R-3m", "share_of_atoms": 0.7, "formation_energy_eV_per_atom": -0.184, "structure_is_from": "the Materials Project"}, {"formula": "PtCu3", "space_group": "Pm-3m", "share_of_atoms": 0.2, "formation_energy_eV_per_atom": -0.158, "structure_is_from": "the Materials Project"}, {"formula": "Rh", "share_of_atoms": 0.1}], "energy_above_that_mixture_meV_per_atom": 42}, "notes_on_the_results": {"notes": ["No lower state came from starting with parallel or opposed spins."]}, "run_times": {"relaxation_and_ground_state": ["The learned potential PET-MAD, first guess at the structure, which DFT may not use (10 atoms): 16 s on 4 vCPUs (AMD EPYC).", "r²SCAN single point, 2 runs (10 atoms): 26 s (240 k-points, light settings) and 45 s (80 k-points, spin-polarised) on 4 vCPUs (Intel Xeon).", "r²SCAN single point, 11 runs: from 7 s (10 atoms, 270 k-points, light settings) to 1.8 min (20 atoms, 144 k-points, spin-polarised, light settings) on 16 vCPUs, summing to 5.5 min.", "r²SCAN relaxation, 2 runs (10 atoms): 14 s (288 k-points, 5 steps) and 45 s (693 k-points, 4 steps) on 16 vCPUs.", "r²SCAN single point with band energies (10 atoms, 336 k-points, bands at 790 k-points): 27 s on 16 vCPUs (Intel Xeon).", "r²SCAN single point with density of states (10 atoms, 140 k-points, 1,120-point k-mesh for the density of states): 26 s on 16 vCPUs (Intel Xeon).", "r²SCAN+SOC single point with density of states (10 atoms, 140 k-points, 1,120-point k-mesh for the density of states): 93 s on 16 vCPUs (AMD EPYC).", "Together these used 2.5 vCPU-hours."]}}